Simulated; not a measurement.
{"formula": "La3GaTe6", "space_group": "Cmc2_1", "property": "refractive index and optical absorption", "method": {"name": "r²SCAN+rVV10 by independent particles, moved to HSE06's gap, without excitons, local fields, phonons or spin–orbit coupling", "program": "dft", "known_error": "In our tests on 54 crystals with direct gaps over 1.2 eV, it missed the refractive index measured below the gap by 3% on average, while Abbe numbers were about a quarter too high, and absorption near the edge was often only half the measured."}, "notes": ["If p, d or f levels of Te form a band edge, spin–orbit coupling mixes them, which can brighten a weak or forbidden transition, though not one that parity forbids, and can shrink the spread between polarisations. r²SCAN+rVV10 misplaces the f levels of La, so the transitions from or to them are unreliable.", "The onsets share the error of HSE06's gap. In our tests on 150 semiconductors to which it gave 1 to 4 eV, HSE06 missed the measured gap by 0.3 eV on average, and was up to about 1 eV too narrow in ionic ones.", "Coordinates of k are in the reciprocal axes of the conventional cell.", "The remaining notes are on the crystal's structure and ground state.", "Without spin–orbit coupling, a narrow gap in r²SCAN+rVV10 of a compound of Sb, Te, Hg or Tl can be too wide as well as too narrow.", "With spin–orbit coupling a gap in r²SCAN+rVV10 is usually too narrow, so it needn't be nearer the real one than the gap without."], "caution": "Some of these results are doubtful; see the notes after them.", "values": {"refractive_index_at_long_wavelengths": 2.9, "electronic_permittivity": 8.4, "refractive_index_at_589_nm": 3.47, "refractive_index_at_589_nm_by_polarisation": {"along a": 3.58, "along b": 3.32, "along c": 3.52}, "birefringence_at_long_wavelengths": 0.076, "birefringence_at_589_nm": 0.263, "abbe_number": null, "onset_of_direct_absorption_at_1_per_μm_eV": 1.73, "onset_above_band_gap_eV": 0.2, "onset_of_direct_absorption_at_10_per_μm_eV": 2.45, "direct_absorption_at_589_nm_per_μm": 5.2, "efficiency_of_an_ideal_solar_cell_0.5_μm_thick_by_direct_absorption_percent": 23.5}, "structure": {"cell": {"a": 12.512, "b": 15.355, "c": 7.444}, "sites": [["La", "4a", 0, 0.0983, 0], ["La", "8b", 0.1809, 0.4031, 0.1084], ["Ga", "4a", 0, 0.2974, 0.6476], ["Te", "4a", 0, 0.279, 0.2979], ["Te", "4a", 0, 0.4584, 0.7867], ["Te", "8b", 0.1624, 0.0364, 0.3034], ["Te", "8b", 0.1681, 0.2361, 0.8176]], "relaxed_in": "r²SCAN+rVV10", "starting_structure": "a calculated one from the Alexandria database"}, "ground_state": {"method": "r²SCAN+rVV10", "program": "dft", "energy_above_hull_meV_per_atom": 52, "magnetic_order": "none"}, "notes_on_the_results": {"notes": ["Every transition is moved up by 0.33 eV, which makes the least direct gap 1.67 eV, as in HSE06. The band gap in HSE06 is 1.53 eV, and without phonons nothing is absorbed between the two.", "The transition across r²SCAN+rVV10's least direct gap, at a point near k = (0, 0, 0.32), is forbidden or nearly so: its Kane energy 2|p|²/m is under 0.01 eV. The first transition at that point whose mean Kane energy is 1 eV or more lies 0.97 eV higher.", "Some polarisation reaches 1 per μm at 1.70 eV, and at 1.88 eV all of them do, a spread of 0.18 eV. By axis, it is first reached at 1.70 eV along a, 1.79 eV along b and 1.88 eV along c.", "Up to 9 eV, the mean ε₂, smoothed by 0.1 eV, has peaks of 10 at 3.2 eV and 11 at 4.9 eV.", "Light of 589 nm lies above the direct gap, so the index there is the real part of a complex one, which we haven't tested and which can change fast with the wavelength. The mean index rises by 0.3776 from 656 to 486 nm, for an Abbe number of 6.6, which doesn't count, since the crystal absorbs at or near those wavelengths.", "Sunlight (AM1.5G) offers 28.0 mA/cm² above the band gap of 1.53 eV, of which a film 500 nm thick on a mirror, with no reflection at its front, absorbs 20.9 by direct transitions. With only the radiative loss of a perfect absorber with that gap, a film's efficiency would be 23.5%.", "Spin–orbit coupling, which is left out, narrows the least direct gap by 0.20 eV, and may move the onsets by as much. The absorption at 589 nm could then be much stronger.", "The remaining notes are on the crystal's structure and ground state.", "The ground state's band edges weren't searched for again with spin–orbit coupling, so its gap with that may be too wide."]}, "run_times": {"this_property": ["HSE06 single point with band energies (20 atoms, 16 k-points, bands at 4 k-points): 55 s on 32 vCPUs (AMD EPYC).", "r²SCAN+rVV10 single point with independent-particle optics (20 atoms, 24 k-points, 12-point k-mesh for the optics, 335 bands, k·p interpolation between the k-points): 3.4 min on 4 vCPUs (AMD EPYC).", "r²SCAN+rVV10 single point with independent-particle optics (20 atoms, 24 k-points, 1 k-point for the optics, 106 empty bands): 98 s on 4 vCPUs (AMD EPYC).", "Together these used 49 vCPU-minutes."]}}